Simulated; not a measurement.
{"formula": "SrV2O6", "space_group": "C2/c", "property": "shifts of the vibrations at Γ with pressure", "method": {"name": "harmonic modes at Γ, from force constants by perturbation theory in r²SCAN, in cells with 2% less and more volume, with the shape and atoms relaxed", "program": "The DFT code, with our own scripts for the modes and their slopes", "known_error": "In our tests on 14 insulators without moments, half of 62 measured slopes, all under 10 cm⁻¹ per GPa, were met within 0.4, and nine in ten within 1.1."}, "notes": ["A Grüneisen parameter is −d ln ν/d ln V, and a slope is that times the frequency over the bulk modulus, both at zero pressure and 0 K.", "Under 50 cm⁻¹ neither a Grüneisen parameter nor a slope counts as a value, since a small error in the forces can change them much.", "In our tests, two codes' Grüneisen parameters differed by up to 0.15 for lines above 170 cm⁻¹, and mostly by up to 0.4 for those from 90 to 150, and none under 90 was compared. For a line near 90 cm⁻¹ that pressure softens fast, they were −5.9 and −4.4.", "Polar modes are taken at their transverse frequencies.", "The cell's angles change too, so the axes' changes needn't add up to the volume's.", "The remaining notes are on the crystal's structure and ground state.", "In our tests on thirteen oxides of pentavalent V, the gap in r²SCAN was from 13% narrower than the measured one to 30% wider, and more often wider."], "caution": "Some of these results are doubtful; see the notes after them.", "structure": {"cell": {"a": 10.845, "b": 10.483, "c": 5.916, "beta": 109.01}, "sites": [["Sr", "4e", 0, 0.1231, 0.25], ["V", "8f", 0.2013, 0.4263, 0.2308], ["O", "8f", 0.1366, 0.0597, 0.6651], ["O", "8f", 0.1408, 0.4942, 0.45], ["O", "8f", 0.1598, 0.2757, 0.2019]], "relaxed_in": "r²SCAN", "starting_structure": "a calculated one from the Alexandria database"}, "values": {"highest_mode_slope_cm-1_per_GPa": 4.8, "highest_mode_gruneisen_parameter": 0.13, "least_gruneisen_parameter_of_modes_from_50_cm-1": null, "modes": [{"frequency_cm-1": 22, "symmetry": "Bg", "allowed_in": "Raman", "gruneisen_parameter": null, "slope_cm-1_per_GPa": null, "kinetic_energy_and_motion": "V 48%, O 46%"}, {"frequency_cm-1": 59, "symmetry": "Ag", "allowed_in": "Raman", "gruneisen_parameter": -2.2, "slope_cm-1_per_GPa": -4.7, "kinetic_energy_and_motion": "O 49%, V 49%"}, {"frequency_cm-1": 63, "symmetry": "Au", "allowed_in": "infrared", "gruneisen_parameter": -4.8, "slope_cm-1_per_GPa": -10.9, "kinetic_energy_and_motion": "O 55%, Sr 26%, V 19%"}, {"frequency_cm-1": 65, "symmetry": "Bu", "allowed_in": "infrared", "gruneisen_parameter": null, "slope_cm-1_per_GPa": null, "kinetic_energy_and_motion": "O 79%"}, {"frequency_cm-1": 74, "symmetry": "Bg", "allowed_in": "Raman", "gruneisen_parameter": -0.3, "slope_cm-1_per_GPa": -0.8, "kinetic_energy_and_motion": "Sr 56%, O 35%"}, {"frequency_cm-1": 82, "symmetry": "Bu", "allowed_in": "infrared", "gruneisen_parameter": -0.5, "slope_cm-1_per_GPa": -1.4, "kinetic_energy_and_motion": "O 62%, Sr 26%"}, {"frequency_cm-1": 83, "symmetry": "Ag", "allowed_in": "Raman", "gruneisen_parameter": -0.8, "slope_cm-1_per_GPa": -2.5, "kinetic_energy_and_motion": "Sr 38%, O 33%, V 29%"}, {"frequency_cm-1": 90, "symmetry": "Ag", "allowed_in": "Raman", "gruneisen_parameter": null, "slope_cm-1_per_GPa": null, "kinetic_energy_and_motion": "O 90%"}, {"frequency_cm-1": 118, "symmetry": "Bg", "allowed_in": "Raman", "gruneisen_parameter": -0.3, "slope_cm-1_per_GPa": -1.4, "kinetic_energy_and_motion": "Sr 79%, O 16%"}, {"frequency_cm-1": 118, "symmetry": "Ag", "allowed_in": "Raman", "gruneisen_parameter": 0.3, "slope_cm-1_per_GPa": 1.4, "kinetic_energy_and_motion": "O 51%, V 31%, Sr 18%"}, {"frequency_cm-1": 142, "symmetry": "Bu", "allowed_in": "infrared", "gruneisen_parameter": -0.1, "slope_cm-1_per_GPa": -0.4, "kinetic_energy_and_motion": "Sr 51%, O 30%, V 18%"}, {"frequency_cm-1": 154, "symmetry": "Au", "allowed_in": "infrared", "gruneisen_parameter": -0.1, "slope_cm-1_per_GPa": -0.8, "kinetic_energy_and_motion": "O 70%, Sr 18%"}, {"frequency_cm-1": 166, "symmetry": "Bg", "allowed_in": "Raman", "gruneisen_parameter": 0.5, "slope_cm-1_per_GPa": 3.0, "kinetic_energy_and_motion": "O 72%, Sr 18%"}, {"frequency_cm-1": 191, "symmetry": "Au", "allowed_in": "infrared", "gruneisen_parameter": 0.61, "slope_cm-1_per_GPa": 4.2, "kinetic_energy_and_motion": "O 57%, V 32%"}, {"frequency_cm-1": 194, "symmetry": "Bg", "allowed_in": "Raman", "gruneisen_parameter": 0.55, "slope_cm-1_per_GPa": 3.9, "kinetic_energy_and_motion": "O 50%, V 31%, Sr 19%"}, {"frequency_cm-1": 200, "symmetry": "Bu", "allowed_in": "infrared", "gruneisen_parameter": 2.04, "slope_cm-1_per_GPa": 14.7, "kinetic_energy_and_motion": "O 60%, Sr 35%"}, {"frequency_cm-1": 203, "symmetry": "Ag", "allowed_in": "Raman", "gruneisen_parameter": 1.76, "slope_cm-1_per_GPa": 12.9, "kinetic_energy_and_motion": "O 54%, Sr 35%"}, {"frequency_cm-1": 228, "symmetry": "Bu", "allowed_in": "infrared", "gruneisen_parameter": 0.22, "slope_cm-1_per_GPa": 1.8, "kinetic_energy_and_motion": "O 48%, V 46%"}, {"frequency_cm-1": 230, "symmetry": "Bg", "allowed_in": "Raman", "gruneisen_parameter": 0.26, "slope_cm-1_per_GPa": 2.2, "kinetic_energy_and_motion": "O 64%, V 23%"}, {"frequency_cm-1": 236, "symmetry": "Au", "allowed_in": "infrared", "gruneisen_parameter": 0.87, "slope_cm-1_per_GPa": 7.4, "kinetic_energy_and_motion": "O 83%"}, {"frequency_cm-1": 243, "symmetry": "Au", "allowed_in": "infrared", "gruneisen_parameter": 0.51, "slope_cm-1_per_GPa": 4.4, "kinetic_energy_and_motion": "O 68%, V 23%"}, {"frequency_cm-1": 245, "symmetry": "Ag", "allowed_in": "Raman", "gruneisen_parameter": 0.06, "slope_cm-1_per_GPa": 0.6, "kinetic_energy_and_motion": "O 57%, V 42%"}, {"frequency_cm-1": 246, "symmetry": "Bg", "allowed_in": "Raman", "gruneisen_parameter": 1.22, "slope_cm-1_per_GPa": 10.8, "kinetic_energy_and_motion": "O 87%"}, {"frequency_cm-1": 283, "symmetry": "Bu", "allowed_in": "infrared", "gruneisen_parameter": 0.34, "slope_cm-1_per_GPa": 3.5, "kinetic_energy_and_motion": "O 92%"}, {"frequency_cm-1": 284, "symmetry": "Ag", "allowed_in": "Raman", "gruneisen_parameter": 0.23, "slope_cm-1_per_GPa": 2.4, "kinetic_energy_and_motion": "O 98%"}, {"frequency_cm-1": 309, "symmetry": "Bg", "allowed_in": "Raman", "gruneisen_parameter": -0.1, "slope_cm-1_per_GPa": -1.1, "kinetic_energy_and_motion": "O 89%"}, {"frequency_cm-1": 330, "symmetry": "Au", "allowed_in": "infrared", "gruneisen_parameter": 0.1, "slope_cm-1_per_GPa": 1.2, "kinetic_energy_and_motion": "O 89%"}, {"frequency_cm-1": 338, "symmetry": "Bu", "allowed_in": "infrared", "gruneisen_parameter": 0.02, "slope_cm-1_per_GPa": 0.2, "kinetic_energy_and_motion": "O 79%, V 20%"}, {"frequency_cm-1": 352, "symmetry": "Au", "allowed_in": "infrared", "gruneisen_parameter": 0.19, "slope_cm-1_per_GPa": 2.4, "kinetic_energy_and_motion": "O 88%"}, {"frequency_cm-1": 356, "symmetry": "Ag", "allowed_in": "Raman", "gruneisen_parameter": 0.3, "slope_cm-1_per_GPa": 3.9, "kinetic_energy_and_motion": "O 81%, V 18%"}, {"frequency_cm-1": 359, "symmetry": "Bg", "allowed_in": "Raman", "gruneisen_parameter": 0.25, "slope_cm-1_per_GPa": 3.3, "kinetic_energy_and_motion": "O 87%"}, {"frequency_cm-1": 369, "symmetry": "Bu", "allowed_in": "infrared", "gruneisen_parameter": 0.33, "slope_cm-1_per_GPa": 4.4, "kinetic_energy_and_motion": "O 93%"}, {"frequency_cm-1": 377, "symmetry": "Ag", "allowed_in": "Raman", "gruneisen_parameter": 0.35, "slope_cm-1_per_GPa": 4.7, "kinetic_energy_and_motion": "O 91%"}, {"frequency_cm-1": 386, "symmetry": "Bg", "allowed_in": "Raman", "gruneisen_parameter": 0.49, "slope_cm-1_per_GPa": 6.8, "kinetic_energy_and_motion": "O 90%"}, {"frequency_cm-1": 411, "symmetry": "Au", "allowed_in": "infrared", "gruneisen_parameter": 0.39, "slope_cm-1_per_GPa": 5.8, "kinetic_energy_and_motion": "O 89%"}, {"frequency_cm-1": 506, "symmetry": "Bu", "allowed_in": "infrared", "gruneisen_parameter": 0.41, "slope_cm-1_per_GPa": 7.5, "kinetic_energy_and_motion": "O 65%, V 35%"}, {"frequency_cm-1": 532, "symmetry": "Ag", "allowed_in": "Raman", "gruneisen_parameter": 0.45, "slope_cm-1_per_GPa": 8.7, "kinetic_energy_and_motion": "O 70%, V 30%"}, {"frequency_cm-1": 587, "symmetry": "Au", "allowed_in": "infrared", "gruneisen_parameter": 0.32, "slope_cm-1_per_GPa": 6.8, "kinetic_energy_and_motion": "V 71%, O 29%; stretches V–O"}, {"frequency_cm-1": 588, "symmetry": "Bg", "allowed_in": "Raman", "gruneisen_parameter": 0.22, "slope_cm-1_per_GPa": 4.7, "kinetic_energy_and_motion": "V 71%, O 29%"}, {"frequency_cm-1": 657, "symmetry": "Bu", "allowed_in": "infrared", "gruneisen_parameter": 0.43, "slope_cm-1_per_GPa": 10.3, "kinetic_energy_and_motion": "O 79%, V 21%; stretches V–O"}, {"frequency_cm-1": 661, "symmetry": "Ag", "allowed_in": "Raman", "gruneisen_parameter": 0.45, "slope_cm-1_per_GPa": 10.6, "kinetic_energy_and_motion": "O 79%, V 21%; stretches V–O"}, {"frequency_cm-1": 824, "symmetry": "Au", "allowed_in": "infrared", "gruneisen_parameter": 0.24, "slope_cm-1_per_GPa": 7.2, "kinetic_energy_and_motion": "O 71%, V 29%; stretches V–O"}, {"frequency_cm-1": 832, "symmetry": "Bg", "allowed_in": "Raman", "gruneisen_parameter": 0.23, "slope_cm-1_per_GPa": 6.8, "kinetic_energy_and_motion": "O 69%, V 31%; stretches V–O"}, {"frequency_cm-1": 884, "symmetry": "Bu", "allowed_in": "infrared", "gruneisen_parameter": 0.28, "slope_cm-1_per_GPa": 9.1, "kinetic_energy_and_motion": "O 69%, V 31%; stretches V–O"}, {"frequency_cm-1": 913, "symmetry": "Au", "allowed_in": "infrared", "gruneisen_parameter": 0.14, "slope_cm-1_per_GPa": 4.7, "kinetic_energy_and_motion": "O 82%, V 18%; stretches V–O"}, {"frequency_cm-1": 918, "symmetry": "Bg", "allowed_in": "Raman", "gruneisen_parameter": 0.19, "slope_cm-1_per_GPa": 6.3, "kinetic_energy_and_motion": "O 83%, V 17%; stretches V–O"}, {"frequency_cm-1": 919, "symmetry": "Ag", "allowed_in": "Raman", "gruneisen_parameter": 0.14, "slope_cm-1_per_GPa": 4.6, "kinetic_energy_and_motion": "O 67%, V 33%; stretches V–O"}, {"frequency_cm-1": 956, "symmetry": "Bg", "allowed_in": "Raman", "gruneisen_parameter": 0.12, "slope_cm-1_per_GPa": 4.1, "kinetic_energy_and_motion": "O 83%, V 17%; stretches V–O"}, {"frequency_cm-1": 959, "symmetry": "Au", "allowed_in": "infrared", "gruneisen_parameter": 0.08, "slope_cm-1_per_GPa": 2.9, "kinetic_energy_and_motion": "O 85%; stretches V–O"}, {"frequency_cm-1": 983, "symmetry": "Bu", "allowed_in": "infrared", "gruneisen_parameter": 0.15, "slope_cm-1_per_GPa": 5.2, "kinetic_energy_and_motion": "O 78%, V 22%; stretches V–O"}, {"frequency_cm-1": 986, "symmetry": "Ag", "allowed_in": "Raman", "gruneisen_parameter": 0.13, "slope_cm-1_per_GPa": 4.8, "kinetic_energy_and_motion": "O 80%, V 20%; stretches V–O"}], "bulk_modulus_GPa": 28, "percent_change_of_axes_for_1_percent_of_volume": {"a": 0.06, "b": 0.62, "c": 0.23}}, "ground_state": {"method": "r²SCAN", "program": "dft", "energy_above_hull_meV_per_atom": 22, "magnetic_order": "none"}, "notes_on_the_results": {"notes": ["The lines at 65 and 90 cm⁻¹ move too unevenly on the two sides to have a single slope. Squeezing and stretching give Grüneisen parameters of 0.37 and −2.98 at 65 cm⁻¹; 0.41 and −1.46 at 90 cm⁻¹. Any other figure for such a line is the mean of the two sides', and counts as no value.", "In its harmonic spectrum, by frozen waves, a mode at Γ or on the zone's boundary is too soft, beside the calculation's noise, to be sure of its frequency or that it's real.", "The remaining notes are on the crystal's structure and ground state.", "The crystal lies 22 meV per atom above another structure of this formula, a measured one (COD 1540209) in space group Pnma."]}, "run_times": {"this_property": ["r²SCAN relaxation in a fixed cell, 9 runs (18 atoms, 120 k-points): from 17 s (3 steps) to 29 s (6 steps) on 16 vCPUs (AMD EPYC), summing to 3.3 min.", "r²SCAN DFPT Γ-point phonons with their ground state, 3 runs (18 atoms, 36 k-points): 20 to 48 s each on 16 vCPUs, summing to 1.7 min.", "Together these used 80 vCPU-minutes."]}}